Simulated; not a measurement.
{"formula": "LaZnSn", "space_group": "P-6m2", "property": "plasma frequency and Fermi velocity", "method": {"name": "r²SCAN", "program": "The DFT code and BoltzTraP2 26.3.1", "known_error": "In our tests on 28 metals, its plasma frequencies missed the measured ones by 13% in the median and were mostly too high, most of all in the magnets Fe and FeSn, at 1.7 and 2.6 times the measured."}, "notes": ["BoltzTraP2 interpolated the bands from 510 irreducible k-points. The sums over the Fermi surface are at 300 K, without spin–orbit coupling. The plasma frequency is Drude's, unscreened. All electrons are taken to have one mean free path λ, which isn't calculated. Correlations that make electrons heavier are left out."], "caution": "The crystal's structure or ground state is in some doubt; see the notes after the results.", "values": {"plasma_frequency_eV": 2.41, "rms_fermi_velocity_1e5_m_per_s": 2.94, "resistivity_times_mean_free_path_1e-16_ohm_m2": 28.9, "lowest_plasma_frequency_eV": 1.28, "highest_plasma_frequency_eV": 2.81, "resistivity_times_mean_free_path_along_best_axis_1e-16_ohm_m2": 21.4, "resistivity_times_mean_free_path_along_worst_axis_1e-16_ohm_m2": 98.2}, "structure": {"cell": {"a": 4.538, "c": 13.306}, "sites": [["La", "1a", 0, 0, 0], ["La", "2g", 0, 0, 0.3312], ["Zn", "1d", "1/3", "2/3", 0.5], ["Zn", "2i", "2/3", "1/3", 0.1324], ["Sn", "1f", "2/3", "1/3", 0.5], ["Sn", "2h", "1/3", "2/3", 0.1757]], "relaxed_in": "r²SCAN", "starting_structure": "a calculated one from the Alexandria database"}, "ground_state": {"method": "r²SCAN", "program": "dft", "energy_above_hull_meV_per_atom": 28, "magnetic_order": "none"}, "notes_on_the_results": {"notes": ["The plasma frequency is 2.81 eV in the ab plane and 1.28 along c, with a root mean square of 2.41. On their own k-mesh, these sums have 0.68 states per eV and atom at the Fermi level.", "The resistivity times λ is 21.4 × 10⁻¹⁶ Ω m² in the ab plane and 98.2 along c, with a harmonic mean of 28.9.", "The remaining notes are on the crystal's structure and ground state.", "The crystal lies 28 meV per atom above another structure of this formula, one from the Materials Project in space group P6_3/mmc."]}, "run_times": {"this_property": ["r²SCAN single point with band energies, 2 runs (9 atoms, 243 k-points): 22 s (bands at 42 k-points) and 38 s (bands at 81 k-points) on 4 vCPUs (AMD EPYC).", "r²SCAN single point with band energies, 5 runs (9 atoms, 243 k-points): from 18 s (bands at 176 k-points) to 49 s (bands at 320 k-points) on 16 vCPUs (AMD EPYC), summing to 2.5 min.", "BoltzTraP2, band interpolation and Boltzmann transport, 4 runs (9 atoms, 7 bands): from 3 s (42 irreducible k-points) to 5 s (510 irreducible k-points) on 4 vCPUs (Intel Xeon), summing to 14 s.", "Together these used 45 vCPU-minutes."]}}